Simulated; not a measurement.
{"formula": "NaSeO2Cl", "space_group": "P2_1/m", "property": "Bader charges", "method": {"name": "r²SCAN, with Bader's analysis of the density", "program": "our DFT code", "known_error": "In our tests on over 100 crystals, our DFT code's and VASP's mean charges of an element differed by 0.01 e in the median, and by about 0.3 e at most, in perchlorates, where our DFT code's match a calculation with all the electrons."}, "notes": ["Sites are numbered by element in the order of the structure's list, and are given only where an element's atoms differ by 0.05 e or more.", "A Bader charge is not an oxidation state: in a salt it's usually smaller, and in an alloy it also counts how the atoms share the space.", "Our own script averages the atoms' charges, and gives any maximum of the density on a bond between two like atoms of a non-metal or metalloid to those atoms.", "The remaining notes are on the crystal's structure and ground state.", "The gap in r²SCAN is typically 20 to 30% too narrow, by our tests."], "values": {"mean_charges_e": {"Na": 0.89, "Se": 2.04, "Cl": -0.78, "O": -1.07}, "charges_of_unlike_sites_e": {"O1": -1.01, "O2": -1.13}, "mean_basin_volumes_Å3": {"Na": 8.8, "Se": 13.7, "Cl": 33.0, "O": 14.7}}, "structure": {"cell": {"a": 6.024, "b": 3.979, "c": 7.307, "beta": 104.05}, "sites": [["Na", "2e", 0.2294, 0.25, 0.4652], ["Se", "2e", 0.1333, 0.25, 0.8978], ["Cl", "2e", 0.5624, 0.25, 0.276], ["O", "2e", 0.927, 0.25, 0.046], ["O", "2e", 0.9709, 0.25, 0.6841]], "relaxed_in": "r²SCAN", "starting_structure": "a calculated one from the Alexandria database"}, "ground_state": {"method": "r²SCAN", "program": "our DFT code", "energy_above_hull_meV_per_atom": 63, "magnetic_order": "none"}, "run_times": {"this_property": ["Our DFT code, r²SCAN single point with Bader charges (10 atoms, 240 k-points): 37 s on 4 vCPUs (Intel Xeon)."]}}